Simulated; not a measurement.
{"formula": "Ba3In2Sb4", "space_group": "C2/c", "property": "electric field gradients and quadrupole couplings", "method": {"name": "r²SCAN+rVV10", "program": "dft", "known_error": "In our tests on 74 crystals, 83 quadrupole couplings of various elements lay typically 10% from the measured ones, and within 25% four times in five, though small ones can be far off."}, "notes": ["The gradients are for atoms at rest. Vzz is the tensor's principal value of largest size. A coupling is the size of eQVzz/h, for the isotope's tabulated quadrupole moment Q (Stone, IAEA, INDC(NDS)-0833, 2021). A site's number counts its element's sites in the structure's order.", "Spin–orbit coupling is left out, which can move the gradients at and beside In and Sb. In our tests it moved some heavy elements' by next to nothing, and Bi's in Bi₂Se₃ by over half.", "The remaining notes are on the crystal's structure and ground state.", "Without spin–orbit coupling, a narrow gap in r²SCAN+rVV10 of a compound of Sb, Te, Hg or Tl can be too wide as well as too narrow.", "With spin–orbit coupling a gap in r²SCAN+rVV10 is usually too narrow, so it needn't be nearer the real one than the gap without."], "caution": "Some of these results are doubtful; see the notes after them.", "values": {"sites": {"Ba1": {"Vzz_1e21_V_per_m2": -1.91, "asymmetry": 0.03, "isotope": "137Ba", "quadrupole_coupling_size_MHz": 10.9, "highest_NQR_line_MHz": 5.44}, "Ba2": {"Vzz_1e21_V_per_m2": 3.73, "asymmetry": 0.29, "isotope": "137Ba", "quadrupole_coupling_size_MHz": 21.3, "highest_NQR_line_MHz": 10.8}, "In": {"Vzz_1e21_V_per_m2": -1.95, "asymmetry": 0.94, "isotope": "115In", "quadrupole_coupling_size_MHz": 36.5, "highest_NQR_line_MHz": 5.62}, "Sb1": {"Vzz_1e21_V_per_m2": -20.0, "asymmetry": 0.08, "Vzz_axis": "at 85° to its shortest bond (to In)", "isotope": "121Sb", "quadrupole_coupling_size_MHz": 262, "highest_NQR_line_MHz": 78.6}, "Sb2": {"Vzz_1e21_V_per_m2": -22.1, "asymmetry": 0.94, "Vzz_axis": "at 88° to its shortest bond (to In)", "isotope": "121Sb", "quadrupole_coupling_size_MHz": 290, "highest_NQR_line_MHz": 77.6}}}, "structure": {"cell": {"a": 15.212, "b": 11.864, "c": 7.591, "beta": 91.51}, "sites": [["Ba", "4e", 0, 0.0991, 0.25], ["Ba", "8f", 0.1233, 0.3745, 0.9688], ["In", "8f", 0.2041, 0.1225, 0.5821], ["Sb", "8f", 0.1126, 0.3277, 0.4734], ["Sb", "8f", 0.1547, 0.0901, 0.9358]], "relaxed_in": "r²SCAN+rVV10", "starting_structure": "a guess, made by putting other elements into another crystal's structure, and relaxing or resizing it with learned potentials"}, "ground_state": {"method": "r²SCAN+rVV10", "program": "dft", "energy_above_hull_meV_per_atom": 13, "magnetic_order": "none"}, "notes_on_the_results": {"notes": ["By Löwdin's projections, Sb1's p orbital along the axis of Vzz holds 1.45 electrons, and the two across it 1.19 each on average; Sb2's p orbital along the axis of Vzz holds 1.43 electrons, and the two across it 1.17 each on average. These counts move charge from anions to cations, so they compare only between sites with like neighbours, and to about 0.03 electron. In our tests such counts followed large changes of a gradient, but not always those of about 10%.", "Where the asymmetry is near 1, Vzz's sign and axis say little."]}, "run_times": {"this_property": ["r²SCAN+rVV10 single point with electric field gradients (18 atoms, 72 k-points): 21 s on 16 vCPUs (AMD EPYC).", "r²SCAN+rVV10 single point (18 atoms, 72 k-points): 32 s on 16 vCPUs (AMD EPYC).", "Together these used 14 vCPU-minutes."]}}